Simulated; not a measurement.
{"what": "Modifying a surface, as before an etch: added HCl, on bare α-Al₂O₃(0001)", "coverage": "10 HCl molecules in the cell, which is 7.3 per nm², or 10/7 for each (1×1) cell of the unreconstructed face", "series": "The coverage changes, through 1, 4, 7, 10, 14 and 21 in the cell.", "method": "Plane-wave PAW DFT in our DFT code, with a smooth cutoff centred on 570 eV, a Γ-centred 2×2 mesh, a dipole correction, and Gaussian smearing of 0.02 eV, extrapolated to zero. Slabs and gases were relaxed in r²SCAN+rVV10. RPBE, rev-vdW-DF2 and HSE06 are single points on the r²SCAN+rVV10 structures and lattice, and of those only rev-vdW-DF2 has dispersion. The cell keeps the untreated lattice, so a modified layer can be strained. Energies have no zero-point, thermal or spin–orbit terms, and none is a barrier. Each slab's energy had a search for lower electronic states, spin-polarised ones included (a lighter one in HSE06). Each gas is the lowest of a few shapes, in each functional's own lowest spin, which needn't be the measured ground state.", "starting_surface": "Al₅₆O₈₄, over 137.0 Å². The slab was cut from the bulk crystal, with 4 Al–O₃–Al layers, of which the lowest is held. Its back is bare and relaxed.", "search": "Basin hopping with short anneals, on the learned potentials PET-MAD-XS and PET-MAD-S (1.6), which have no spin, tried 18,875 structures, with the added atoms on the surface, in its bonds and beneath it. From the lowest, 400 more were tried on another learned potential. In at least one round the lowest there didn't count, as part of its layer had come off or stood too high. The lowest structures at a neighbouring coverage (after a further search) and with other added elements were also tried here, first on a learned potential. The surface's own atoms could move, but none was added or lost. A structure didn't count if a molecule had come off (but for a hydride that hydrogen bonds hold), if two like added atoms had bonded, if one lay among the held atoms, or if it stood over 6 Å above the starting top. DFT calculated 20 of them and relaxed 16, with PET-MAD-S choosing the optimiser's steps. The lowest in this cell needn't be the real surface's form, nor one that it can reach.", "known_errors": "This surface's values haven't been checked against measurements. On elemental metals, r²SCAN+rVV10 overbound 14 measured adatoms by a mean 12% of their bonds (0.41 eV), and RPBE erred by 5%. Against nine measured enthalpies of reactions among main-group gases, the bare electronic energies were off by a mean 2% (0.16 eV) in r²SCAN+rVV10, 8% in RPBE, 5% in rev-vdW-DF2 and 2% in HSE06. Against four of tungsten's fluorides, which also lack spin–orbit coupling, r²SCAN+rVV10 overbound by a mean 7% (0.9 eV). Removal energies haven't been checked against measurements, and aren't etch rates. They can jump by several eV between coverages, with how well the hole heals. Of about 1,600 whose remaining atoms another calculation also reached, a fifth were over 10% lower with the rest in its lowest known form. RPBE's removal energies can be far below the others'. In one test each on Si, TiN and HfO₂, relaxing the slabs in RPBE at its own volume raised them by 1, 5 and 19% (up to 0.65 eV), which closed under a fifth of that difference. A second search, twice as hard and from another seed, ended over 0.05 eV a cell above or below the first in 3 of 78 plain overlayers, and in 33 of 76 rebuilt layers. Those 33 differed by a median 3% of the mean reaction energy (0.04 eV), and four by over 10%. On the same structures and one k-point, VASP differed from our DFT code by a mean 0.7% in both 173 reaction energies (0.01 eV) and 100 removal energies (0.03 eV). Lower structures can still have been missed. A rebuilt layer's shift of levels depends on the structure that its search ended in, which all the methods share. In 76 such layers a second search moved it by a mean 22% (0.24 eV) in r²SCAN+rVV10, and by up to 2 eV, with a change of sign. It moved 78 plain overlayers' shifts by a mean 4%, and seven of those by 0.05 to 0.5 eV.", "lowest_structure_in_r²SCAN+rVV10": "Back bonds broken in the cell: 3. Added atoms that lie beneath a neighbour, other than H on N, O or a halogen: 2. Atoms other than H, N, O, S and halogens that lie over 1.2 Å from the starting places that they best match: 1 Al (up to 5.4 Å; 1 lifted by over 1.5 Å, and at most 4.1). Still whole: 1 of the 10 HCl.", "reaction_energies_eV (negative is downhill)": [{"reaction": "HCl(g) → HCl(surface, split or whole)", "mean_from_the_starting_surface": {"r²SCAN+rVV10": -1.58, "RPBE": -1.14, "rev-vdW-DF2": -1.45, "HSE06": -1.35}, "methods_on_its_sign": "they agree", "mean_from_7_to_10_in_the_cell": {"r²SCAN+rVV10": -0.39, "RPBE": -0.09, "rev-vdW-DF2": -0.34, "HSE06": -0.24}}], "taking_off_an_atom": {"about": "The energy to take one atom of the surface into the gas, alone or with ligands from within 5 Å. PET-MAD-S ranked up to 12 unlike atoms that have enough within that reach, mostly with only their own and the nearest others, and DFT relaxed what the easiest of those left behind. That had no further search, so each value is an upper bound on its reaction's energy in this cell. A lone atom was taken from a modified site. Bonds and moves are net changes, since a like atom can drop into the hole. Only these products were tried.", "from_this_surface": [{"leaves_as": "AlCl₃(g)", "its_unpaired_electrons_in_r²SCAN+rVV10": 0, "energy_eV": {"r²SCAN+rVV10": 1.18, "RPBE": 0.22, "rev-vdW-DF2": 1.06, "HSE06": 0.64}, "methods_on_the_sign": "they agree", "bonds_cut": {"Al–Cl": 1}, "its_ligands": "It had 3 of its 3 ligands already.", "atoms_tried": 4, "largest_move_of_the_rest_Å": 0.59}, {"leaves_as": "H₂O(g)", "its_unpaired_electrons_in_r²SCAN+rVV10": 0, "energy_eV": {"r²SCAN+rVV10": 2.26, "RPBE": 1.57, "rev-vdW-DF2": 2.05, "HSE06": 2.01}, "methods_on_the_sign": "they agree", "bonds_cut": {"Al–O": 2, "O–H": 1}, "its_ligands": "It had 1 of its 2 ligands, and took 1 from other atoms.", "atoms_tried": 12, "largest_move_of_the_rest_Å": 1.64}]}, "the_modified_layer": {"about": "All in r²SCAN+rVV10, as means over each group. For the surface's own atoms, two numbers are the values before and after the modification. Bonds are judged by distance. A back bond joins two of the starting surface's atoms, other than H and terminal groups, and counts as broken once it's 25% longer or another atom has gone into it. ICOHP (more negative for a stronger covalent bond, and not a bond energy) and the bond order ICOBI come from our DFT code's own, still provisional projection, and compare only between bonds of the same elements. Bader's charges are left out where their basins are in doubt. Löwdin's depend on the projection, and show only trends.", "added_atoms": [{"atoms": "7 Cl, bonded to 1 Al", "height_over_those_Å": 1.78, "Bader_charge_e": -0.82, "Löwdin_charge_e": -0.29, "Cl–Al": {"length_Å": 2.094, "ICOHP_eV": -7.67, "ICOBI": 0.92}}, {"atoms": "1 Cl, bonded to 1 Al, with at least one of those over 0.6 Å above it", "height_over_those_Å": -1.42, "Bader_charge_e": -0.8, "Löwdin_charge_e": -0.31, "Cl–Al": {"length_Å": 2.179, "ICOHP_eV": -5.96, "ICOBI": 0.69}}, {"atoms": "1 Cl, bonded to 1 H", "height_over_those_Å": -0.09, "Bader_charge_e": -0.36, "Löwdin_charge_e": -0.16, "Cl–H": {"length_Å": 1.305, "ICOHP_eV": -7.58, "ICOBI": 0.85}}, {"atoms": "1 Cl, bonded to 2 Al, with at least one of those over 0.6 Å above it", "height_over_those_Å": 0.36, "Bader_charge_e": -0.85, "Löwdin_charge_e": -0.14, "Cl–Al": {"length_Å": 2.268, "range_Å": [2.2, 2.34], "ICOHP_eV": -5.19, "ICOBI": 0.58}}, {"atoms": "9 H, bonded to 1 O", "height_over_those_Å": 0.74, "Bader_charge_e": 0.62, "Löwdin_charge_e": 0.41, "H–O": {"length_Å": 0.974, "ICOHP_eV": -9.11, "ICOBI": 0.75}}, {"atoms": "1 H, bonded to 1 Cl", "height_over_those_Å": 0.09, "Bader_charge_e": 0.35, "Löwdin_charge_e": 0.25, "H–Cl": {"length_Å": 1.305, "ICOHP_eV": -7.58, "ICOBI": 0.85}}], "lowest_and_highest_added_atom_over_the_starting_top_Å": [-0.14, 5.2], "mean_distance_to_the_nearest_like_added_atom_Å": {"H": 2.56, "Cl": 3.64}, "the_surface's_atoms": [{"atoms": "6 Al, bonded to 1 Cl of the added atoms", "rise_Å": 0.52, "Bader_charge_e": [2.55, 2.56], "change_of_Löwdin_charge_e": -0.23, "back_bonds_an_atom": {"before": 3.0, "kept": 3.0}, "kept_back_bonds": {"to": "O", "length_Å": [1.687, 1.776], "ICOHP_eV": [-6.94, -5.76], "ICOBI": [0.701, 0.542]}}, {"atoms": "1 lifted Al, bonded to 4 Cl of the added atoms", "rise_Å": 4.1, "Bader_charge_e": [2.55, 2.47], "change_of_Löwdin_charge_e": -0.54, "back_bonds_an_atom": {"before": 3.0, "kept": 0.0, "broken": 3.0}}, {"atoms": "9 O, bonded to 1 H of the added atoms", "rise_Å": 0.06, "Bader_charge_e": [-1.71, -1.52], "change_of_Löwdin_charge_e": 0.14, "back_bonds_an_atom": {"before": 3.0, "kept": 2.7, "broken": 0.3}, "kept_back_bonds": {"to": "Al", "length_Å": [1.804, 1.939], "ICOHP_eV": [-5.69, -4.33], "ICOBI": [0.494, 0.364]}}], "broken_back_bonds_in_the_cell": 3, "held_by_hydrogen_bonds_alone": {"HCl": 1}}, "levels_eV": {"about": "The edges are the highest filled and lowest empty levels on the mesh, from the vacuum over the top face. The whole slab's are often states of its untreated back, so the upper half's take only levels with a third or more of their weight above about the starting slab's middle, and can jump by 1 eV or more as a level crosses that share. They are a thin slab's, which may be surface states, and aren't the bulk's ionisation energy or electron affinity.", "edges": {"r²SCAN+rVV10": {"before": {"whole_slab": [-6.65, -1.29], "upper_half": [-6.65, -1.29]}, "after": {"whole_slab": [-8.31, -3.69], "upper_half": [-8.31, -2.61]}}, "HSE06": {"before": {"whole_slab": [-7.37, -1.19], "upper_half": [-7.37, -1.19]}, "after": {"whole_slab": [-8.96, -3.69], "upper_half": [-8.96, -2.39]}}}, "rise_of_the_vacuum_level_over_the_held_atoms'_potential": {"r²SCAN+rVV10": 2.5, "RPBE": 2.49, "rev-vdW-DF2": 2.33, "HSE06": 2.58}}, "other_structures": {"others_that_r²SCAN+rVV10_relaxed_to_within_0.01_to_0.2_eV_a_cell": 3, "some_with_other_sites_or_bonds (which needn't be the next lowest)": [{"r²SCAN+rVV10_energy_above_this_one_eV_a_cell": 0.63, "added_atoms": "8 Cl bonded to 1 Al; 8 H bonded to 1 O; 2 Cl bonded to 1 H; 2 H bonded to 1 Cl. Broken bonds of the surface's own: 0."}]}, "structure": {"about": "Relaxed in r²SCAN+rVV10, in Cartesian Å, and without its 63 deepest atoms.", "cell": [[12.576, 0.0, 0.0], [-6.288, 10.891, 0.0], [0.0, 0.0, 26.0]], "added": ["Cl 9.01 2.09 13.96", "Cl 7.00 5.07 13.82", "H -3.01 10.03 11.81", "Cl -1.97 10.82 11.72", "Cl 6.56 2.42 11.45", "Cl 9.41 4.41 11.41", "Cl 0.85 2.66 11.39", "Cl -4.68 8.68 11.39", "Cl -0.18 7.26 11.37", "Cl 4.40 5.70 11.36", "Cl 3.71 10.46 11.36", "H 7.32 2.85 9.61", "H 4.00 0.08 9.55", "H 11.67 1.38 9.53", "H 5.21 2.91 9.52", "H -2.53 7.79 9.52", "H 5.43 9.39 9.50", "H 2.75 4.61 9.50", "H -0.13 9.42 9.49", "H 6.05 0.77 8.63"], "others": ["Al 7.87 3.44 12.87", "Al 0.99 2.66 9.30", "Al 3.39 10.42 9.29", "Al 0.06 7.06 9.29", "Al 4.65 5.85 9.29", "Al -4.61 8.84 9.28", "Al 9.15 4.26 9.23", "O 7.79 3.11 8.77", "O -2.94 8.26 8.77", "O -0.36 1.53 8.73", "O -0.29 8.84 8.73", "O 5.09 9.84 8.71", "O 3.29 4.68 8.70", "O -4.79 10.43 8.62", "O 2.45 2.03 8.61", "O -2.16 10.87 8.59", "O 6.96 0.42 8.58", "O 5.17 2.69 8.58", "O 6.07 5.14 8.58", "O 8.76 5.80 8.57", "O -2.01 3.55 8.57", "O 1.57 6.65 8.56", "O 0.70 4.22 8.56", "O 9.62 1.10 8.56", "O 2.27 9.34 8.56", "O -1.27 6.21 8.55", "O 4.26 7.36 8.55", "O 6.79 7.81 8.54", "Al 2.70 7.78 7.77", "Al 7.22 6.24 7.76", "Al -0.85 4.64 7.75", "Al 3.60 3.06 7.73", "Al 8.09 1.54 7.72", "Al -1.79 9.35 7.70", "Al -6.26 10.87 7.70", "Al 2.68 0.53 7.51", "Al 10.72 2.10 7.40", "Al 6.25 3.71 7.39", "Al 1.77 5.22 7.36", "Al -2.66 6.65 7.36", "Al 0.96 9.86 7.35", "Al 5.38 8.22 7.34", "O -1.52 7.90 6.51", "O 11.20 0.48 6.51", "O -3.18 9.80 6.51", "O 6.70 2.08 6.51", "O 1.10 0.97 6.50", "O -0.67 10.28 6.49", "O 3.87 1.66 6.48", "O 4.68 4.08 6.48", "O 9.17 2.54 6.47", "O 7.48 4.77 6.47", "O 8.34 7.19 6.47", "O -0.62 3.19 6.46", "O 2.23 3.61 6.46", "O 6.53 9.45 6.46", "O 1.29 8.27 6.45", "O 3.82 8.75 6.45", "O 2.97 6.33 6.45", "O 0.21 5.61 6.42", "O -2.27 5.12 6.42", "O 8.36 0.13 6.42", "O 5.82 6.69 6.41", "Al 5.39 1.05 5.64", "Al 0.91 2.59 5.62", "Al -4.49 8.81 5.62", "Al 3.61 10.38 5.60", "Al 0.00 7.26 5.60", "Al 4.48 5.70 5.59", "Al 8.98 4.15 5.59", "Al 2.70 7.78 5.17", "Al 3.59 3.11 5.16", "Al 7.19 6.22 5.16", "Al -0.90 4.66 5.15", "Al 0.00 0.00 5.15", "Al -1.80 9.34 5.15", "Al 8.08 1.56 5.15"]}, "second_search": {"method": "A random sample of series was searched again, twice as hard and from another seed, with the same DFT. The rest of this record is the first search's.", "lowest_structure_in_r²SCAN+rVV10": "Back bonds broken in the cell: 3. Added atoms that lie beneath a neighbour, other than H on N, O or a halogen: 2. Atoms other than H, N, O, S and halogens that lie over 1.2 Å from the starting places that they best match: 1 Al (up to 5.4 Å; 1 lifted by over 1.5 Å, and at most 4.1). Still whole: 1 of the 10 HCl.", "mean_energy_of HCl(g) → HCl(surface, split or whole), eV": {"r²SCAN+rVV10": -1.58, "RPBE": -1.14, "rev-vdW-DF2": -1.45}, "rise_of_the_vacuum_level_eV": {"r²SCAN+rVV10": 2.5, "RPBE": 2.5, "rev-vdW-DF2": 2.33}}, "run_times": ["r²SCAN+rVV10 relaxation of the starting surface in our DFT code, with other functionals' single points (140 atoms): 652 s on 16 vCPUs (AMD EPYC).", "r²SCAN+rVV10 relaxations of a gas in our DFT code, with other functionals' single points, 3 runs (2 to 4 atoms): 64 to 800 s each on 8 vCPUs (AMD EPYC).", "relaxations with the treatment undone, on the learned potential PET-MAD-S (1.6): 132 s on 16 vCPUs (AMD EPYC 9755).", "HSE06 single points in our DFT code, from r²SCAN+rVV10's states (140 atoms): 32 s on one H200.", "basin hopping on the learned potentials PET-MAD-XS and PET-MAD-S (1.6), 2 runs (160 atoms): 10,301 to 10,571 s each on 16 vCPUs (AMD EPYC).", "basin hopping on the learned potentials PET-MAD-XS and PET-MAD-S (1.6), 3 runs (160 atoms): 6,254 to 12,077 s each on 32 vCPUs (AMD EPYC).", "random changes to structures, with no calculation, 4 runs: 8 to 13 s each on 4 vCPUs (AMD EPYC).", "relaxations with a learned potential, and not DFT, 9 runs (160 atoms): 2 to 51 s each on one shared H100.", "r²SCAN+rVV10 relaxations of a coverage's candidates in our DFT code, with other functionals' single points, 2 runs (160 atoms): 2,357 to 4,765 s each on 16 vCPUs (AMD EPYC, Intel Xeon 6975P-C).", "r²SCAN+rVV10 relaxations of the surfaces that products leave behind, in our DFT code, with other functionals' single points (157 atoms): 2,035 s on 16 vCPUs (Intel Xeon).", "HSE06 single points in our DFT code, from r²SCAN+rVV10's states (160 atoms): 1,505 s on 32 vCPUs (AMD EPYC)."]}